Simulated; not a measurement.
{"formula": "K2SbBr5", "space_group": "C2", "property": "band gap under pressure", "method": {"name": "r²SCAN+rVV10, from cells of slightly less and more volume with the shape and atoms relaxed, at 0 K", "program": "dft", "known_error": "In our tests of r²SCAN on nine mostly stiff crystals without moments, the gap's dE/d ln V was on average 1.0 eV from the measured one and its dE/dP 7 meV per GPa, though a soft crystal's error per GPa can be many times that."}, "notes": ["The slopes leave out spin–orbit coupling, which can change them.", "The remaining notes are on the crystal's structure and ground state.", "The gap of a halide in r²SCAN+rVV10 is typically 25 to 35% too narrow, by our tests."], "caution": "Some of these results are doubtful; see the notes after them.", "values": {"gap_slope_with_pressure_meV_per_GPa": -346, "gap_slope_with_log_volume_eV": 2.69, "least_direct_gap_slope_with_log_volume_eV": 2.64, "hydrostatic_bulk_modulus_GPa": 7.8}, "structure": {"cell": {"a": 13.383, "b": 6.072, "c": 9.346, "beta": 121.99}, "sites": [["K", "4c", 0.209, 0, 0.7386], ["Sb", "2a", 0, 0.0012, 0], ["Br", "2a", 0, 0.4321, 0], ["Br", "4c", 0.056, 0.9988, 0.3313], ["Br", "4c", 0.2409, 0.0011, 0.1235]], "relaxed_in": "r²SCAN+rVV10", "starting_structure": "a calculated one from the Alexandria database"}, "ground_state": {"method": "r²SCAN+rVV10", "program": "dft", "energy_above_hull_meV_per_atom": 69, "band_gap_eV": 1.89, "band_gap_with_spin_orbit_eV": 1.83, "magnetic_order": "none"}, "notes_on_the_results": {"notes": ["With 2% less and more volume (steps of 0.02 in ln V), and the shape and atoms relaxed, the pressure changes by +0.16 and −0.15 GPa, which is a bulk modulus of 7.8 GPa. Each 1% of volume changes a by 0.70%, b by 0.39% and c by 0.06%, and the angles too.", "The r²SCAN+rVV10 gap changes by −54 meV when squeezed and by +54 meV when stretched, so dE/d ln V is 2.69 eV and dE/dP is −346.5 meV per GPa.", "The least direct gap changes by −53 meV when squeezed and by +53 meV when stretched, so its dE/d ln V is 2.64 eV and its dE/dP is −340.3 meV per GPa.", "Its elastic constants didn't settle whether the structure is mechanically stable, and these results are for it with its symmetry kept."]}, "run_times": {"this_property": ["r²SCAN+rVV10 relaxation in a fixed cell, 7 runs (8 atoms, 120 k-points): from 10 s to 20 s (both of those: 4 steps) on 16 vCPUs, summing to 97 s.", "r²SCAN+rVV10 single point with band energies, 2 runs (8 atoms, 30 k-points, bands at 50 k-points): 9 to 10 s each on 4 vCPUs (AMD EPYC).", "r²SCAN+rVV10 single point with band energies (8 atoms, 30 k-points, bands at 50 k-points): 5 s on 16 vCPUs (AMD EPYC).", "Together these used 28 vCPU-minutes."]}}